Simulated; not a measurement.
{"formula": "Ba2ErCu3O7", "space_group": "Pmmm", "property": "Bader charges", "method": {"name": "r²SCAN, with Bader's analysis of the density", "program": "our DFT code", "known_error": "In our tests on ten compounds of lanthanides with 4f in the core, our DFT code's charge on the lanthanide was 0.03 to 0.08 e higher than VASP's, and no other element's differed by more."}, "notes": ["Sites are numbered by element in the order of the structure's list, and are given only where an element's atoms differ by 0.05 e or more.", "A Bader charge is not an oxidation state: in a salt it's usually smaller, and in an alloy it also counts how the atoms share the space.", "Our own script averages the atoms' charges, and gives any maximum of the density on a bond between two like atoms of a non-metal or metalloid to those atoms.", "Electrons between the atoms, as in an electride, count as an atom's unless the density has a maximum there.", "The remaining notes are on the crystal's structure and ground state.", "Er is calculated as trivalent, with its 4f electrons held in the core, so their moment and levels are left out. Its PAW file is pslibrary's, regenerated with an added f projector that was set by agreement with VASP.", "Without a U, r²SCAN can turn an insulating oxide or halide with moments into a metal.", "r²SCAN can give a metal moments that are too large, or that the real one lacks, and can choose the wrong order."], "values": {"mean_charges_e": {"Ba": 1.55, "Er": 2.21, "Cu": 1.12, "O": -1.24}, "charges_of_unlike_sites_e": {"Cu1": 1.08, "Cu2": 1.14, "O1": -1.16, "O2": -1.25, "O3": -1.26, "O4": -1.24}, "mean_basin_volumes_Å3": {"Ba": 21.7, "Er": 12.1, "Cu": 10.3, "O": 12.0}}, "structure": {"cell": {"a": 3.806, "b": 3.858, "c": 11.615}, "sites": [["Ba", "2q", 0, 0, 0.3172], ["Er", "1a", 0, 0, 0], ["Cu", "1h", 0.5, 0.5, 0.5], ["Cu", "2t", 0.5, 0.5, 0.1434], ["O", "1d", 0.5, 0, 0.5], ["O", "2r", 0, 0.5, 0.1199], ["O", "2s", 0.5, 0, 0.1202], ["O", "2t", 0.5, 0.5, 0.3407]], "relaxed_in": "r²SCAN", "starting_structure": "a calculated one from the Materials Project"}, "ground_state": {"method": "r²SCAN", "program": "our DFT code", "energy_above_hull_meV_per_atom": 12, "magnetic_order_without_4f_moments": "antiferromagnetic"}, "run_times": {"this_property": ["Our DFT code, r²SCAN single point with Bader charges (26 atoms, 243 k-points, spin-polarised): 54 s on 16 vCPUs (AMD EPYC)."]}}